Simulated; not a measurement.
{"property": "how strain changes a hop's barrier", "host": "hexagonal La2O3", "formula": "La2O3", "defect": "an interstitial S", "symbol": "S_i", "method": "Plane-wave PAW DFT, in a supercell of 120 sites with one k-point away from Γ, Gaussian smearing of 0.01 eV and no symmetry, at 0 K and without vibrations, dispersion or spin–orbit coupling. The starts are the lowest form and the highest saddle of the lowest path for long-range travel that a search with elastic bands had found in r²SCAN, without strain and with an older build. r²SCAN relaxed the atoms to 0.005 eV/Å without strain, and to 0.01 at each strain of the series. The saddle, to twice those forces, came from a minimum-mode search that tested its curvature and order once but not its ends, and was mostly followed by relaxations across that mode and our own Newton steps along it. HSE06 and PBEsol each moved the atoms again, without strain. Each method has its own lattice and elastic constants, and its cutoff's middle is 570 eV in r²SCAN, 510 eV in HSE06 and 510 eV in PBEsol. Each relaxed cell was searched for lower electronic states. A strained one starts from the unstrained structure and magnetic order, so another form may come lower under strain. Dipoles come from the stress less the perfect supercell's, averaged over the defect's own symmetry. Charged formation energies have Kumagai and Oba's correction, with r²SCAN's static permittivity and its slope in the strain. Their dipoles take the band edge's own slope, in place of the program's estimated offset. A barrier is a plain difference of energies.", "known_error": "This kind missed its check against measurements. The main methods missed five measured migration volumes, all small, by 93% of their mean size on average. Only one was in a host with a gap, germanium, where r²SCAN has the right sign but over twice the size. No saddle's anisotropy was checked. A migration volume can depend on the supercell's size, mostly in oxides and Ge. In r²SCAN a larger supercell changed 13 of 77 migration volumes by over 10% and 0.5 Å³, with a median of 19% among those. Ten of them were among the 32 in oxides, and two among the five in Ge.", "definitions": "Strain and stress are positive in tension. The conventional cell's a lies along x and its b in the plane of x and y, and tensors are listed as xx, yy, zz, yz, xz and xy. The elastic dipole is minus the formation energy's slope in the strain, with the atoms' chemical potentials fixed. The relaxation volume is that energy's slope in the pressure, where 1 Å³ is 6.24 meV/GPa. It's the crystal's change of volume at a fixed number of sites. An atom's listed neighbours are only its nearest, and may leave out bonds that are over about a tenth longer. A charged defect's values depend on where its electrons go, and have the Fermi level tied to the valence band's top unless they name the conduction band. Where a strain splits either edge, dipoles and slopes take its mean. In this host two valleys of the valence band's top are nearly level, so its slope is a blend of theirs. The barrier is the saddle's energy over the lowest form's, which needn't lie beside it, and leaves out the defect's formation. The migration dipole is the saddle's less the mean over the lowest form's orientations, and a positive migration volume means that pressure raises the barrier. Under biaxial strain the crystal is a film on the named plane with a free face, and under uniaxial stress a bar along the named direction with free sides, both by linear elasticity. Slopes are for the printed orientation under each equivalent plane or direction. The series takes at each sign the one that lowers the energy most, as if the defect could turn, and does so for the form and the saddle separately, so it gives the easiest copy of this hop, which needn't be enough for long-range travel. The barrier's slopes hold only while a strain splits the lowest form's orientations by less than kT.", "notes": ["Another saddle on the path lay within 0.15 eV of this one, and could become the highest under strain.", "Another form lay within 0.15 eV of the lowest, and could fall below it under strain.", "Another path's top lay within 0.15 eV of this saddle, and could come lower under strain.", "This charge needn't be the stable one at a given Fermi level.", "Without strain, one such path runs only within one plane, or any equivalent one, and the search found none as low that spreads further."], "host_crystal": {"space_group": "P-3m1", "a_b_c_Å": {"r²SCAN": [3.935, 3.935, 6.127], "HSE06": [3.919, 3.919, 6.139], "PBEsol": [3.906, 3.906, 6.041]}, "volume_per_atom_Å3": {"r²SCAN": 16.43, "HSE06": 16.33, "PBEsol": 15.97}, "bulk_modulus_GPa": {"r²SCAN": 116, "HSE06": 117, "PBEsol": 117}, "elastic_constants_in_r²SCAN_GPa": {"C11": 212, "C12": 127, "C13": 85, "C14": 31, "C24": -31, "C33": 134, "C44": 64, "C56": 31, "C66": 43}, "band_gap_eV": {"r²SCAN": 4.23, "HSE06": 5.28, "PBEsol": 3.77}, "gap_under_pressure_meV_per_GPa": {"r²SCAN": 1.8, "HSE06": 5.2, "PBEsol": 2.1}}, "lowest_form": {"charge": 2, "net_spin_μB": 0, "structure_in_r²SCAN": {"point_group_within_0.1_Å": "2", "in_words": "One S lies between the sites, with 2 O at 1.61 Å and 2 La at 2.70 Å. The host's other largest moves are La by 0.50 Å and La by 0.50 Å.", "nearest_atoms_Å": ["S 0.00 0.00 0.00", "O -1.03 -1.02 0.69", "O -1.03 1.02 -0.69", "La -1.20 1.41 1.97", "La -1.20 -1.41 -1.97"]}, "Bader_charges_and_volumes_in_r²SCAN": "S +1.12 e and 12.6 Å³; the perfect host's La +2.09 e and 18.8 Å³; the perfect host's O -1.39 e and 14.8 Å³", "elastic_dipole_eV": {"r²SCAN": [8.0, 17.5, 15.6, 4.3, 0.0, 0.0], "HSE06": [9.6, 19.5, 15.1, 4.3, 0.0, 0.0], "PBEsol": [9.4, 18.7, 12.9, 3.9, 0.0, 0.0]}, "relaxation_volume_Å3": {"r²SCAN": 20.1, "HSE06": 20.4, "PBEsol": 18.2}, "relaxation_volume_with_the_Fermi_level_at_the_conduction_band_Å3": {"r²SCAN": 20.7, "HSE06": 22.1, "PBEsol": 18.9}}, "saddle": {"charge": 2, "net_spin_μB": 0, "structure_in_r²SCAN": {"point_group_within_0.1_Å": "2", "in_words": "One S lies between the sites, with 1 O at 1.61 Å and 2 La at 2.62 Å. The host's other largest moves are La by 0.69 Å, La by 0.69 Å, O by 0.55 Å and O by 0.55 Å.", "nearest_atoms_Å": ["S 0.00 0.00 0.00", "O -1.61 0.00 0.00", "O 0.30 0.75 1.84", "O 0.30 -0.75 -1.84", "La 0.64 1.68 -1.91", "La 0.64 -1.68 1.91"]}, "Bader_charges_and_volumes_in_r²SCAN": "S +0.82 e and 12.8 Å³", "elastic_dipole_eV": {"r²SCAN": [17.2, 17.9, 23.8, -14.1, 0.0, 0.0], "HSE06": [18.4, 19.6, 24.1, -14.5, 0.0, 0.0], "PBEsol": [18.7, 19.4, 21.3, -14.4, 0.0, 0.0]}, "relaxation_volume_Å3": {"r²SCAN": 29.8, "HSE06": 30.3, "PBEsol": 28.1}, "relaxation_volume_with_the_Fermi_level_at_the_conduction_band_Å3": {"r²SCAN": 30.4, "HSE06": 31.9, "PBEsol": 28.8}}, "hop": {"largest_moves_between_its_ends": "S by (0.0, 0.4, 0.6) Å", "barrier_eV": {"r²SCAN": 1.35, "HSE06": 1.32, "PBEsol": 1.25}, "migration_dipole_eV": {"r²SCAN": [4.4, 5.1, 8.2, -14.1, 0.0, 0.0], "HSE06": [3.9, 5.0, 8.9, -14.5, 0.0, 0.0], "PBEsol": [4.6, 5.4, 8.3, -14.4, 0.0, 0.0]}, "migration_volume_Å3": {"r²SCAN": 9.6, "HSE06": 9.8, "PBEsol": 9.8}, "slopes_of_the_barrier": {"meV_per_%_of_biaxial_strain": {"(0 0 1)": {"r²SCAN": 8, "HSE06": 19, "PBEsol": 7}}, "meV_per_%_of_strain_under_uniaxial_stress": {"[1 0 0]": {"r²SCAN": -105, "HSE06": -122, "PBEsol": -99}, "[1 1 0], [0 1 0]": {"r²SCAN": 55, "HSE06": 66, "PBEsol": 52}}}, "classical_rates_with_an_assumed_prefactor_of_1e13_per_s": {"at_400_°C": {"log10_of_hops_per_s": {"r²SCAN": 2.9, "HSE06": 3.1, "PBEsol": 3.7}, "factor_at_1_GPa_of_pressure": {"r²SCAN": 0.36, "HSE06": 0.35, "PBEsol": 0.35}, "range_of_the_methods_in_decades": 0.8}}}, "agreement_of_the_methods": "Each of the defect's volumes and slopes has 3 methods. Of the 8 that aren't close to zero, they agree on every sign, and their range is a median 12% of the largest size.", "series_in_r²SCAN": {"hydrostatic_pressure": {"volume_change_%": [-1.5, 0.0, 1.5], "pressure_GPa": [1.79, 0.0, -1.68], "lowest_form": {"mean_distance_from_S_to_its_2_nearest_O_Å": [1.609, 1.609, 1.609]}, "saddle": {"mean_distance_from_S_to_its_1_nearest_O_Å": [1.612, 1.614, 1.616]}, "barrier_eV": [1.458, 1.351, 1.25]}, "biaxial_strain_on_(0 0 1)": {"strain_%": [-2.0, -1.0, 0.0, 1.0, 2.0], "stress_GPa": [-5.02, -2.41, 0.0, 2.2, 4.2], "volume_change_per_unit_strain": 0.73, "lowest_form": {"mean_distance_from_S_to_its_2_nearest_O_Å": [1.606, 1.607, 1.609, 1.61, 1.612]}, "saddle": {"mean_distance_from_S_to_its_1_nearest_O_Å": [1.625, 1.619, 1.614, 1.609, 1.603]}, "barrier_eV": [1.311, 1.337, 1.351, 1.353, 1.34]}, "uniaxial_stress_along_[1 0 0]_unless_another_is_named": {"strain_%": [-1.0, 0.0, 1.0], "stress_GPa": [-0.89, 0.0, 0.87], "volume_change_per_unit_strain": 0.14, "lowest_form": {"direction": ["[1 0 0]", null, "[1 1 0]"], "mean_distance_from_S_to_its_2_nearest_O_Å": [1.609, 1.609, 1.609]}, "saddle": {"direction": ["[1 1 0]", null, "[1 0 0]"], "mean_distance_from_S_to_its_1_nearest_O_Å": [1.617, 1.614, 1.616]}, "barrier_eV": [1.401, 1.351, 1.305]}}, "run_times": ["r²SCAN relaxation and search for lower states of the perfect supercell, in the DFT code (120 atoms): 177 s on 8 vCPUs (AMD EPYC).", "r²SCAN relaxation and search for lower states, in the DFT code (121 atoms): 320 s on 8 vCPUs (Intel Xeon).", "r²SCAN relaxations and searches for lower states under strain of the perfect supercell, in the DFT code, 4 runs (120 atoms): 315 to 698 s each on 8 vCPUs (AMD EPYC).", "r²SCAN relaxations and searches for lower states under strain, in the DFT code (121 atoms): 2,232 s on 8 vCPUs (AMD EPYC 9755).", "r²SCAN saddle search and search for lower states, in the DFT code (121 atoms): 1,347 s on 8 vCPUs (AMD EPYC 9755).", "r²SCAN saddle searches and searches for lower states under strain, in the DFT code (121 atoms): 2,545 s on 8 vCPUs (AMD EPYC 9755).", "HSE06 relaxation and search for lower states of the perfect supercell, in the DFT code (120 atoms): 48 s on one H200.", "HSE06 relaxation and search for lower states, in the DFT code (121 atoms): 33 s on one H100.", "HSE06 saddle search and search for lower states, in the DFT code (121 atoms): 33 s on one H100.", "PBEsol relaxation and search for lower states of the perfect supercell, in the DFT code (120 atoms): 154 s on 8 vCPUs (AMD EPYC).", "PBEsol relaxation and search for lower states, in the DFT code (121 atoms): 266 s on 8 vCPUs (AMD EPYC 9755).", "PBEsol saddle search and search for lower states, in the DFT code (121 atoms): 247 s on 8 vCPUs (AMD EPYC 9755)."]}